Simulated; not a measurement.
{"title": "A matched pair for the selective deposition of Al: AlH₃(NMe₃), with no inhibitor, on Ru(0001) and on SiO₂", "precursor": "AlH₃(NMe₃) [trihydrido(trimethylamine)aluminium]", "co-reactant": "H₂ [hydrogen]", "series": ["Selective deposition: each precursor, with no inhibitor, on two surfaces. The first is bare Ru(0001), and the second is amorphous SiO₂ with 4.1 OH per nm²"], "method": "Plane-wave PAW DFT, on periodic slabs. Learned potentials quenched any glass and proposed the poses and paths, and r²SCAN+rVV10 refined the lowest, so it gives the structures, bond lengths and charges. The other functionals' energies are single points on those structures, with hybrids only where the slab has a gap. A lower pose or path may exist, and only a few sorts of first reaction were searched.", "known_errors": "Such calculations failed our test of whether they predict a measured selectivity. A kinetic rule, which we fixed beforehand, turned their energies into a call of growth on one surface, on the other, or with no selectivity. It was right for 22 of 50 published cases (44%), where always saying “no selectivity” is right for 25. Of the 25 selective cases it got 6 and had 3 backwards, and it called 9 of the other 25 selective. Where all the functionals agreed it was right for 19 of 38. On 24 further cases it got 11, as does that same guess. This tests the slabs, the energies and that rule together, and says nothing of any one energy's accuracy. The simpler comparisons of rates that are given here weren't tested themselves, and neither they nor the methods' agreement should be read as a forecast of whether or where a film grows. Each surface is one small, ideal patch, which is taken to stay as it is. A rate is that of the most reactive site that was found, however scarce, so a face with few such sites can seem as reactive as one with many. Steps, grain boundaries, dirt, later reactions, the precursor's decomposition in the gas and the growth of nuclei are left out, so a ratio of first steps' rates isn't a film's selectivity. This method's transition states missed our check against measurements: r²SCAN+rVV10 put 18 of 19, mostly of small molecules on silicon and metals, lower against the gas than experiments do, and was off by 0.38 eV on average (76% of their mean size, or 3.7 decades in a rate at 250 °C), and rev-vdW-DF2 by 0.30 eV (59%). A second check judged r²SCAN+rVV10's mean errors by pass marks that we fixed beforehand. Its measurements are mostly of small molecules, and its desorptions mostly of weakly bound ones, near 200 K. The 55 free-energy barriers to desorption from metals were 22% off, mostly too high, which passes, but is no better than guessing one value for all (rev-vdW-DF2 was 30% off, mostly too low, and misses). Without Au and Ag r²SCAN+rVV10's error is 32%, which would miss. The 31 on bare oxides and graphite were 18% off, which passes (rev-vdW-DF2 was 29% off, and misses). The 20 prefactors of desorption were 1.5 decades off, mostly too high, which only just passes, but is no better than guessing one value for all. The 16 free-energy barriers to a first reaction on metals were 26% off, mostly too low, which misses (rev-vdW-DF2 was 26% off, mostly too low, and misses). The 14 free-energy barriers to a layer's decomposition on metals were 51% off, mostly too high, which misses, and is no better than guessing one value for all (rev-vdW-DF2 was 50% off, and misses). The worst was four times too high, in a perfect layer that left its fragments no free site, and 3 more layers gave no value. The 10 chances that a precursor reacts at a collision were 4.2 decades off, too high in 8, which misses, and is no better than guessing one value for all (rev-vdW-DF2 was 4.0 decades off, too high in 8, and misses). About half of those references are our estimates from the dose that saturates a face, whereas the calculation is for its best site. The 12 chances that H₂ or CH₄ reacts at a collision with a metal were 1.6 decades off, too high in 12, which passes (rev-vdW-DF2 was 1.0 decades off, too high in 10, and passes). The 43 full layers' densities were 27% off, which misses. On metals the outcome was right for 42 of 43 molecules that react on heating, and 18 of 27 that leave whole, which misses. Another 5 of its slowest cases hadn't ended. No rate was checked for a precursor of Mo, Ru or Hf, on a native oxide, or for any precursor on a layer. The SiO₂ slab isn't in its lowest form. The values here count from the slab as it was prepared, unless they say otherwise.", "definitions": "Energies are electronic ones, in eV, with no zero-point term. A binding energy, a top and a reaction energy count from the surface and the molecule apart, and are negative where they lie lower. A reaction's top is its highest saddle, or what stands in for one, and its products may lie higher still. Its barrier is that top above the whole molecule's bound state, as it's given. No barrier was searched between that state and the gas or a path's start, so the desorption barrier is taken as the binding's size. A reaction's values are those of the site where its path was followed, and its product may lie lower at another. A table of the fastest reaction's rates takes each method's own fastest at each temperature. A star marks what is bound to the surface, and ·H a molecule or ligand that has taken up a hydrogen.", "rates": {"about": "Rates are by transition-state theory, from each named method's energies on r²SCAN+rVV10's structures, with a value for each temperature. The spread is the range of the methods' logarithms. rev-vdW-DF2 and optB88-vdW are close kin, so their agreement shows little. Gases are ideal, with their translation, rigid rotation, symmetry number and spin. Calculated vibrations are r²SCAN+rVV10's harmonic ones, of the whole molecule and of the surface's light atoms that it engages. A small imaginary one counts as real, and any under 50 cm⁻¹ is raised to that. Every site is taken to cover 0.2 nm², to match the calculated one, to ignore its neighbours and to trap each molecule that strikes it while it's empty. Desorption follows from that by detailed balance. “At once” marks a constant over kT/h, about 10¹³ s⁻¹, where this theory fails and no spread is given. A reaction's rate is how fast an unreacted site is converted for good, if that were its only reaction. A product can fall back until its by-product leaves, or until a further step uses it up, which is assumed to take a second. Only the time that a site spends unreacted is counted, so a rate can exceed that step's. An H atom that splits off an arriving molecule on a metal is assumed not to return. The rate includes the wait for a molecule, so it can't exceed the collisions, and methods that all reach that limit may still differ on the barrier. Tunnelling, other conformers and a weakly bound molecule's free gliding are left out, so the spread isn't the whole error. These are single steps on an ideal face, and not rates of growth.", "celsius": [150, 250, 350], "pressures_Pa": {"precursor": 10, "co-reactant": 100}}, "surfaces": {"Ru(0001)": {"is": "bare Ru(0001)", "work_function_eV": {"r²SCAN+rVV10": 5.15}}, "SiO₂": {"is": "amorphous SiO₂ with 4.1 OH per nm²", "note": "This is one patch of 1.5 nm² of one glass, whose sites differ from each other and from other patches'. It has strained small rings, and hollows about 5 Å deep.", "slab's_band_edges_from_the_vacuum_eV": {"r²SCAN+rVV10": {"highest_filled": -8.15, "lowest_empty": -1.93}, "HSE06-D3(BJ)": {"highest_filled": -9.09, "lowest_empty": -1.75}}}}, "precursor_on_the_clean_surfaces": {"Ru(0001)": {"cell": "1.01 nm², 64 atoms before the gas, 3×3 k-points and 510 eV", "whole_molecule": {"held_by": "3 bonds between its Al and the face's Ru and 3 bonds between its H and the face's Ru", "shortest_distances_Å": {"its Al to the face's Ru": 2.42, "its H to the face's Ru": 1.69}, "its_most_stretched_bond": "Al–H, by 16%", "bader_charge_of_the_bound_molecule_e": 0.85, "binding_energy_eV": {"r²SCAN+rVV10": -4.69, "rev-vdW-DF2": -4.09, "optB88-vdW": -3.89, "spread": "0.80 eV (17%)"}, "vibrations": "calculated", "desorption": {"log10_prefactor_per_second_at_250_C": 17.5, "log10_rate_constant_per_second": {"r²SCAN+rVV10": [-37.2, -26.7, -19.7], "rev-vdW-DF2": [-30.0, -20.9, -14.8], "optB88-vdW": [-27.6, -19.0, -13.1], "spread": [9.6, 7.7, 6.6]}}}, "fastest_reaction_by_r²SCAN+rVV10_at_250_C": {"equation": "AlH₃(NMe₃) → AlH₂(NMe₃)* + H*", "doubts": ["Some of these results are doubtful; see the notes after them."], "sort": "scission of its Al–H bond", "lengths_at_its_top_Å": {"Al–H, parting": 2.52}, "bader_charge_of_the_gas's_atoms_at_its_end_e": 0.9, "barrier_eV": {"r²SCAN+rVV10": 0.11, "rev-vdW-DF2": 0.1, "optB88-vdW": 0.12, "spread": "0.02 eV (18%)"}, "top_eV": {"r²SCAN+rVV10": -4.58, "rev-vdW-DF2": -3.99, "optB88-vdW": -3.77, "spread": "0.81 eV (18%)"}, "reaction_energy_eV": {"r²SCAN+rVV10": -4.67, "rev-vdW-DF2": -4.09, "optB88-vdW": -3.85, "spread": "0.82 eV (18%)"}, "vibrations": "calculated", "log10_prefactor_per_second_at_250_C": 13.7, "notes_on_the_results": {"doubts": ["By r²SCAN+rVV10 at 250 °C its H could return within a second, so its rate holds only if that H is carried off."]}}, "log10_rate_of_the_fastest_reaction_per_site_per_second": {"r²SCAN+rVV10": [4.4, 4.4, 4.3], "rev-vdW-DF2": [4.4, 4.4, 4.3], "optB88-vdW": [4.4, 4.4, 4.3], "spread": [0.0, 0.0, 0.0]}}, "SiO₂": {"cell": "1.45 nm², 101 atoms before the gas, 1×1 k-points and 540 eV", "whole_molecule": {"held_by": "2 dihydrogen bonds between its H and the face's H", "shortest_distances_Å": {"its H to the face's H": 1.48}, "bader_charge_of_the_bound_molecule_e": 0.13, "binding_energy_eV": {"r²SCAN+rVV10": -1.17, "rev-vdW-DF2": -1.14, "optB88-vdW": -1.37, "HSE06-D3(BJ)": -1.29, "ωB97M-V": -1.14, "spread": "0.23 eV (20%)"}, "vibrations": "calculated", "desorption": {"log10_prefactor_per_second_at_250_C": 16.8, "log10_rate_constant_per_second": {"r²SCAN+rVV10": [4.4, 6.8, 8.4], "rev-vdW-DF2": [4.8, 7.1, 8.6], "optB88-vdW": [2.0, 4.9, 6.8], "HSE06-D3(BJ)": [3.0, 5.7, 7.4], "ωB97M-V": [4.8, 7.1, 8.6], "spread": [2.8, 2.2, 1.8]}}}, "fastest_reaction_by_r²SCAN+rVV10_at_250_C": {"equation": "O–H* + AlH₃(NMe₃) → O–AlH₂(NMe₃)* + H₂", "sort": "exchange of its H with the face's O–H", "lengths_at_its_top_Å": {"O–H, parting": 1.19, "Al–H, parting": 1.77, "H–H, forming": 1.06, "Al–O, forming": 2.05}, "barrier_eV": {"r²SCAN+rVV10": 0.42, "rev-vdW-DF2": 0.45, "optB88-vdW": 0.47, "HSE06-D3(BJ)": 0.52, "ωB97M-V": 0.57, "spread": "0.15 eV (36%)"}, "top_eV": {"r²SCAN+rVV10": -0.75, "rev-vdW-DF2": -0.7, "optB88-vdW": -0.9, "HSE06-D3(BJ)": -0.76, "ωB97M-V": -0.58, "spread": "0.32 eV (43%)"}, "reaction_energy_with_the_by_product_in_the_gas_eV": {"r²SCAN+rVV10": -2.27, "rev-vdW-DF2": -2.23, "optB88-vdW": -2.45, "HSE06-D3(BJ)": -2.25, "ωB97M-V": -2.21, "spread": "0.24 eV (11%)"}, "desorption_barrier_of_the_by_product_eV": {"r²SCAN+rVV10": 0.07, "rev-vdW-DF2": 0.07, "optB88-vdW": 0.1, "HSE06-D3(BJ)": 0.09, "ωB97M-V": 0.08, "spread": "0.03 eV"}, "vibrations": "calculated", "log10_prefactor_per_second_at_250_C": 11.8}, "log10_rate_of_the_fastest_reaction_per_site_per_second": {"r²SCAN+rVV10": [4.4, 4.4, 4.3], "rev-vdW-DF2": [4.4, 4.4, 4.2], "optB88-vdW": [4.4, 4.4, 4.3], "HSE06-D3(BJ)": [4.4, 4.4, 4.3], "ωB97M-V": [4.4, 4.2, 3.6], "spread": [0.0, 0.2, 0.7]}, "other_reactions": [{"equation": "AlH₃(NMe₃) → AlH₃* + NMe₃", "doubts": ["Some of these results are doubtful; see the notes after them."], "r²SCAN+rVV10": {"top_eV": -0.24, "reaction_energy_with_the_by_product_in_the_gas_eV": 0.27}, "notes_on_the_results": {"doubts": ["Its saddle is very loose, or another motion's."]}}]}}, "co_reactant_on_the_clean_surface": {"Ru(0001)": {"cell": "1.01 nm², 64 atoms before the gas, 3×3 k-points and 510 eV", "doubts": ["Some of these results are doubtful; see the notes after them."], "whole_molecule": {"held_by": "2 bonds between its H and the face's Ru", "shortest_distances_Å": {"its H to the face's Ru": 1.7}, "its_most_stretched_bond": "H–H, by 28%", "bader_charge_of_the_bound_molecule_e": -0.07, "binding_energy_eV": {"r²SCAN+rVV10": -0.68, "rev-vdW-DF2": -0.51, "optB88-vdW": -0.43, "spread": "0.25 eV (37%)"}, "vibrations": "calculated", "desorption": {"log10_prefactor_per_second_at_250_C": 14.7, "log10_rate_constant_per_second": {"r²SCAN+rVV10": [7.1, 8.5, 9.5], "rev-vdW-DF2": [9.1, 10.2, 10.9], "optB88-vdW": [10.1, 11.0, 11.6], "spread": [3.0, 2.5, 2.1]}}}, "fastest_reaction_by_r²SCAN+rVV10_at_250_C": {"equation": "H₂ → H* + H*", "doubts": ["Some of these results are doubtful; see the notes after them."], "sort": "scission of its H–H bond", "lengths_at_its_top_Å": {"H–H, parting": 1.17}, "bader_charge_of_the_gas's_atoms_at_its_end_e": -0.56, "barrier_eV": {"r²SCAN+rVV10": 0.02, "rev-vdW-DF2": 0.03, "optB88-vdW": 0.04, "spread": "0.02 eV"}, "top_eV": {"r²SCAN+rVV10": -0.66, "rev-vdW-DF2": -0.48, "optB88-vdW": -0.38, "spread": "0.28 eV (42%)"}, "reaction_energy_eV": {"r²SCAN+rVV10": -1.38, "rev-vdW-DF2": -1.17, "optB88-vdW": -1.04, "spread": "0.34 eV (25%)"}, "vibrations": "calculated", "notes_on_the_results": {"doubts": ["By r²SCAN+rVV10 at 250 °C its H could return within a second, so its rate holds only if that H is carried off."]}}, "log10_rate_of_the_fastest_reaction_per_site_per_second": {"r²SCAN+rVV10": [6.3, 6.2, 6.2], "rev-vdW-DF2": [6.3, 6.2, 6.2], "optB88-vdW": [6.3, 6.2, 6.2], "spread": [0.0, 0.0, 0.0]}, "notes_on_the_results": {"doubts": ["The bound molecule has a bond far longer than in the gas (H–H, by 28%), so it's only loosely called whole."]}}}, "comparison": {"about": "These are calculated steps on ideal slabs, and no forecast of whether or where a film grows, even where the methods agree. A rule that we built on such steps called 22 of 50 published cases of selective deposition rightly (44%), where always saying “no selectivity” gets 25. What follows comes from the same states as the rates above. The precursor's uptake is how often an empty site gains it for at least a second. Where the bound molecule stays that long, every collision is assumed to count, less any that a calculated saddle before that state turns back. Otherwise it's the collisions times the chance of its likeliest reaction that leaves its central atom there. It has a range where a product can fall back or carry that atom off, or where the whole molecule, if it ignored its neighbours, would fill most sites but leaves within a second, as the further step that uses that state up takes a second or no time. Where r²SCAN+rVV10 has a by-product leave within that second, its calculated exit is the further step, and gives no range.", "log10_of_the_precursor's_uptake_on_Ru(0001)_over_that_on_SiO₂": {"r²SCAN+rVV10": [0.0, 0.0, 0.1], "rev-vdW-DF2": [0.0, 0.0, 0.2], "optB88-vdW": [0.0, 0.0, 0.0], "spread": [0.0, 0.0, 0.2]}, "at_250_C": "By r²SCAN+rVV10, on Ru(0001) the precursor binds by 4.7 eV and stays, and is assumed to be taken up at every collision, which is an upper limit, as any barrier on its way in is left out. On SiO₂ the precursor is taken up by reacting (O–H* + AlH₃(NMe₃) → O–AlH₂(NMe₃)* + H₂), at about 10^4 s⁻¹. Its calculated uptake is within tenfold on the two by all 3 methods. It's over 1 s⁻¹ on both by all 3 methods."}}